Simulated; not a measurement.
{"series": "As in place of the Si on the dangling bonds in a stack of Si₃N₄ on the polar faces of GaN", "what_changes": "the site", "about": "These values are gathered from the members' own records, and the series may have further members that aren't given here. A pair of members is compared in the methods that have both. The methods disagree on it if two put it in opposite orders, each by more than any stated margin, and it's otherwise too close to tell if one is within that margin. Signs are counted likewise. A percentage is null where the mean size is within the margin. Agreement between methods doesn't show that they're right.", "quantities": [{"quantity": "the energy that passivation takes up, in eV, with atoms exchanged with their elements and the Fermi level at mid-gap in GaN", "methods_and_checks": ["Plane-wave PAW DFT, with waves that fade out about a cutoff of 510 eV and end at 561, the one k-point (¼, ¼, ¼) and 0.01 eV of Gaussian smearing. The meta-GGA r²SCAN and the screened hybrid HSE06 each relaxed all the atoms, at a fixed lattice. The learned potential PET-MAD proposed the forms. Each defect is in its lowest held charge, and a group such as OH is whole unless a note says otherwise. A layer's band edges are calculated apart, in the same functional on a k-mesh, and lined up by the potential at its inner atoms. They are the bulk material's, and lack a thin layer's confinement, though a monolayer's are those of the lone sheet. A crystal's have r²SCAN's shift from spin–orbit coupling, which nothing else has, and a glass's lie in the tails of its bands. Against 10 measured activation energies of H₂'s reaction with dangling bonds and of the H's loss, with zero-point terms, HSE06 was 0.35 eV off on average (16% of their size). That missed our marks, but beat predicting no change between like cases. The others' mean misses were: HISS 0.36 eV (17%), r²SCAN 0.39 eV (18%). At the Si and Ge of a channel, its barriers counted from H₂ in the gas were on average 0.33 eV too low (21%), and its energies to free an H atom 0.48 eV too high (18%). Some of the measured barriers count from H₂ dissolved in the oxide, which could move that first error by 0.1 eV (6%) either way. Those are all in Si, SiGe, SiC or SiO₂, and no other material's, passivant's or step's energy was checked. r²SCAN's anharmonic X–H stretches were on average 2.6% from 12 measured ones, some of them on free surfaces. That failed our check, as it did no better between like cases than predicting no change. Against 10 measured levels of dangling bonds at Si and SiC under SiO₂, HSE06 was 0.58 eV off on average (28% of the gap). That failed our check, as it did no better between like cases than predicting no change. On Si its +1/0 levels were on average 0.31 eV too low (28%), and its 0/−1 levels 0.13 eV too high (12%). On SiC those of a C adatom over a second-layer C, which may not be the measured centre, were 2.01 eV too high (62%). On the hollow site, which was tried afterwards, its +1/0 level was 0.43 eV too low (13%), and its 0/−1 level 0.92 eV too high (28%). Against 46 measured levels of main-group defects in bulk crystals, placed in the middle of such stacks' channels, HSE06 gave a value for 43, and was 0.13 eV off on average (7% of the gap). That missed our marks, but beat predicting no change between like cases. Against 24 measured levels of transition metals placed likewise, HSE06 was 0.18 eV off on average (13% of the gap). That passed our check. Against 9 measured levels in insulators, which are less surely assigned, HSE06 gave a value for 7, and was 0.54 eV off on average (8% of the insulator's calculated gap), mostly too low. That missed our marks, but beat predicting no change between like cases. Against 36 measured valence offsets at insulators, HSE06 was 0.73 eV off on average (36% of their size), mostly too low. That missed our marks, but beat predicting no change between like cases. HSE06's isotropic hyperfine couplings were a median of 22% from 9 measured ones. That missed our marks, but beat predicting no change between like cases. For Si₃N₄ on the polar faces of GaN, the HSE06 barrier for holes from amorphous Si₃N₄ into GaN, at its (0001) face, is 0.10 eV (23%) over the median of 4 laboratories' measurements, which span 1.6 eV. For Si₃N₄ on the polar faces of GaN, the HSE06 barrier for holes from GaN into amorphous Si₃N₄, at its (000-1) face, is 0.51 eV (11% of the latter layer's calculated gap) under the median of 2 laboratories' measurements. At the nitride's K centre (a dangling bond on Si with three N behind it), HSE06 had the neutral's spin on that Si, as measured, at 6 of 6 sites, and the measured negative U at 2 of 6 sites (with no value at 1). The mean of its two levels was 1.22 eV too low (27% of the gap). This is no independent check. "], "members": [{"member": "a dangling bond on Si, backed by three N, at H166, 5.1 Å into the amorphous Si₃N₄ from interface 2, the N face, (000-1), of GaN under Si₃N₄", "HSE06": 0.91, "HISS": 1.0, "r²SCAN": 1.02}, {"member": "a dangling bond on Si, backed by three N, at H168, 1.0 Å into the amorphous Si₃N₄ from interface 2, the N face, (000-1), of GaN under Si₃N₄", "note": "At mid-gap HSE06 has the charge +1 when bare, and 0 with the passivant. With the passivant: In HSE06's charge +1 every held start rebonded, so that the defect left the site at which it was made, or spread into the glass. A level to a charge that stayed includes that rearrangement, which needn't be undone when the carrier returns.", "HSE06": 2.56, "HISS": 2.57, "r²SCAN": 2.39}], "agreement": {"margin": 0.05, "all methods": {"on_each_member's_sign": {"agree": 2, "disagree": 0}, "on_each_pair's_order": {"agree": 1, "disagree": 0}}, "HISS against HSE06": {"on_each_member's_sign": {"agree": 2, "disagree": 0}, "on_each_pair's_order": {"agree": 1, "disagree": 0}, "mean_difference": 0.05, "mean_absolute_difference_as_percent_of_the_mean_size": 2.9, "mean_absolute_difference_in_changes_between_members_as_percent_of_their_mean_size": 4.8}, "r²SCAN against HSE06": {"on_each_member's_sign": {"agree": 2, "disagree": 0}, "on_each_pair's_order": {"agree": 1, "disagree": 0}, "mean_difference": -0.03, "mean_absolute_difference_as_percent_of_the_mean_size": 8.1, "mean_absolute_difference_in_changes_between_members_as_percent_of_their_mean_size": 17.0}}}, {"quantity": "the level 0/−1 with the passivant, in eV over the valence edge of GaN", "methods_and_checks": ["Plane-wave PAW DFT, with waves that fade out about a cutoff of 510 eV and end at 561, the one k-point (¼, ¼, ¼) and 0.01 eV of Gaussian smearing. The meta-GGA r²SCAN and the screened hybrid HSE06 each relaxed all the atoms, at a fixed lattice. The learned potential PET-MAD proposed the forms. Each defect is in its lowest held charge, and a group such as OH is whole unless a note says otherwise. A layer's band edges are calculated apart, in the same functional on a k-mesh, and lined up by the potential at its inner atoms. They are the bulk material's, and lack a thin layer's confinement, though a monolayer's are those of the lone sheet. A crystal's have r²SCAN's shift from spin–orbit coupling, which nothing else has, and a glass's lie in the tails of its bands. Against 10 measured activation energies of H₂'s reaction with dangling bonds and of the H's loss, with zero-point terms, HSE06 was 0.35 eV off on average (16% of their size). That missed our marks, but beat predicting no change between like cases. The others' mean misses were: HISS 0.36 eV (17%), r²SCAN 0.39 eV (18%). At the Si and Ge of a channel, its barriers counted from H₂ in the gas were on average 0.33 eV too low (21%), and its energies to free an H atom 0.48 eV too high (18%). Some of the measured barriers count from H₂ dissolved in the oxide, which could move that first error by 0.1 eV (6%) either way. Those are all in Si, SiGe, SiC or SiO₂, and no other material's, passivant's or step's energy was checked. r²SCAN's anharmonic X–H stretches were on average 2.6% from 12 measured ones, some of them on free surfaces. That failed our check, as it did no better between like cases than predicting no change. Against 10 measured levels of dangling bonds at Si and SiC under SiO₂, HSE06 was 0.58 eV off on average (28% of the gap). That failed our check, as it did no better between like cases than predicting no change. On Si its +1/0 levels were on average 0.31 eV too low (28%), and its 0/−1 levels 0.13 eV too high (12%). On SiC those of a C adatom over a second-layer C, which may not be the measured centre, were 2.01 eV too high (62%). On the hollow site, which was tried afterwards, its +1/0 level was 0.43 eV too low (13%), and its 0/−1 level 0.92 eV too high (28%). Against 46 measured levels of main-group defects in bulk crystals, placed in the middle of such stacks' channels, HSE06 gave a value for 43, and was 0.13 eV off on average (7% of the gap). That missed our marks, but beat predicting no change between like cases. Against 24 measured levels of transition metals placed likewise, HSE06 was 0.18 eV off on average (13% of the gap). That passed our check. Against 9 measured levels in insulators, which are less surely assigned, HSE06 gave a value for 7, and was 0.54 eV off on average (8% of the insulator's calculated gap), mostly too low. That missed our marks, but beat predicting no change between like cases. Against 36 measured valence offsets at insulators, HSE06 was 0.73 eV off on average (36% of their size), mostly too low. That missed our marks, but beat predicting no change between like cases. HSE06's isotropic hyperfine couplings were a median of 22% from 9 measured ones. That missed our marks, but beat predicting no change between like cases. For Si₃N₄ on the polar faces of GaN, the HSE06 barrier for holes from amorphous Si₃N₄ into GaN, at its (0001) face, is 0.10 eV (23%) over the median of 4 laboratories' measurements, which span 1.6 eV. For Si₃N₄ on the polar faces of GaN, the HSE06 barrier for holes from GaN into amorphous Si₃N₄, at its (000-1) face, is 0.51 eV (11% of the latter layer's calculated gap) under the median of 2 laboratories' measurements. At the nitride's K centre (a dangling bond on Si with three N behind it), HSE06 had the neutral's spin on that Si, as measured, at 6 of 6 sites, and the measured negative U at 2 of 6 sites (with no value at 1). The mean of its two levels was 1.22 eV too low (27% of the gap). This is no independent check. "], "members": [{"member": "a dangling bond on Si, backed by three N, at H166, 5.1 Å into the amorphous Si₃N₄ from interface 2, the N face, (000-1), of GaN under Si₃N₄", "HSE06": 2.81, "HISS": 3.27, "TASK": 2.36, "r²SCAN": 2.08}, {"member": "a dangling bond on Si, backed by three N, at H168, 1.0 Å into the amorphous Si₃N₄ from interface 2, the N face, (000-1), of GaN under Si₃N₄", "note": "In HSE06 these two charges are never the lowest together. With the passivant: In HSE06's charge +1 every held start rebonded, so that the defect left the site at which it was made, or spread into the glass. A level to a charge that stayed includes that rearrangement, which needn't be undone when the carrier returns.", "HSE06": 3.36, "HISS": 3.7, "TASK": 3.11, "r²SCAN": 2.69}], "agreement": {"margin": 0.05, "HISS against HSE06": {"on_each_member's_sign": {"agree": 2, "disagree": 0}, "on_each_pair's_order": {"agree": 1, "disagree": 0}, "mean_difference": 0.4, "mean_absolute_difference_as_percent_of_the_mean_size": 13.0, "mean_absolute_difference_in_changes_between_members_as_percent_of_their_mean_size": 21.8}, "TASK against HSE06": {"on_each_member's_sign": {"agree": 2, "disagree": 0}, "on_each_pair's_order": {"agree": 1, "disagree": 0}, "mean_difference": -0.35, "mean_absolute_difference_as_percent_of_the_mean_size": 11.3, "mean_absolute_difference_in_changes_between_members_as_percent_of_their_mean_size": 36.4}, "r²SCAN against HSE06": {"on_each_member's_sign": {"agree": 2, "disagree": 0}, "on_each_pair's_order": {"agree": 1, "disagree": 0}, "mean_difference": -0.7, "mean_absolute_difference_as_percent_of_the_mean_size": 22.7, "mean_absolute_difference_in_changes_between_members_as_percent_of_their_mean_size": 10.9}}}, {"quantity": "the level −1/−2 with the passivant, in eV over the valence edge of GaN", "methods_and_checks": ["Plane-wave PAW DFT, with waves that fade out about a cutoff of 510 eV and end at 561, the one k-point (¼, ¼, ¼) and 0.01 eV of Gaussian smearing. The meta-GGA r²SCAN and the screened hybrid HSE06 each relaxed all the atoms, at a fixed lattice. The learned potential PET-MAD proposed the forms. Each defect is in its lowest held charge, and a group such as OH is whole unless a note says otherwise. A layer's band edges are calculated apart, in the same functional on a k-mesh, and lined up by the potential at its inner atoms. They are the bulk material's, and lack a thin layer's confinement, though a monolayer's are those of the lone sheet. A crystal's have r²SCAN's shift from spin–orbit coupling, which nothing else has, and a glass's lie in the tails of its bands. Against 10 measured activation energies of H₂'s reaction with dangling bonds and of the H's loss, with zero-point terms, HSE06 was 0.35 eV off on average (16% of their size). That missed our marks, but beat predicting no change between like cases. The others' mean misses were: HISS 0.36 eV (17%), r²SCAN 0.39 eV (18%). At the Si and Ge of a channel, its barriers counted from H₂ in the gas were on average 0.33 eV too low (21%), and its energies to free an H atom 0.48 eV too high (18%). Some of the measured barriers count from H₂ dissolved in the oxide, which could move that first error by 0.1 eV (6%) either way. Those are all in Si, SiGe, SiC or SiO₂, and no other material's, passivant's or step's energy was checked. r²SCAN's anharmonic X–H stretches were on average 2.6% from 12 measured ones, some of them on free surfaces. That failed our check, as it did no better between like cases than predicting no change. Against 10 measured levels of dangling bonds at Si and SiC under SiO₂, HSE06 was 0.58 eV off on average (28% of the gap). That failed our check, as it did no better between like cases than predicting no change. On Si its +1/0 levels were on average 0.31 eV too low (28%), and its 0/−1 levels 0.13 eV too high (12%). On SiC those of a C adatom over a second-layer C, which may not be the measured centre, were 2.01 eV too high (62%). On the hollow site, which was tried afterwards, its +1/0 level was 0.43 eV too low (13%), and its 0/−1 level 0.92 eV too high (28%). Against 46 measured levels of main-group defects in bulk crystals, placed in the middle of such stacks' channels, HSE06 gave a value for 43, and was 0.13 eV off on average (7% of the gap). That missed our marks, but beat predicting no change between like cases. Against 24 measured levels of transition metals placed likewise, HSE06 was 0.18 eV off on average (13% of the gap). That passed our check. Against 9 measured levels in insulators, which are less surely assigned, HSE06 gave a value for 7, and was 0.54 eV off on average (8% of the insulator's calculated gap), mostly too low. That missed our marks, but beat predicting no change between like cases. Against 36 measured valence offsets at insulators, HSE06 was 0.73 eV off on average (36% of their size), mostly too low. That missed our marks, but beat predicting no change between like cases. HSE06's isotropic hyperfine couplings were a median of 22% from 9 measured ones. That missed our marks, but beat predicting no change between like cases. For Si₃N₄ on the polar faces of GaN, the HSE06 barrier for holes from amorphous Si₃N₄ into GaN, at its (0001) face, is 0.10 eV (23%) over the median of 4 laboratories' measurements, which span 1.6 eV. For Si₃N₄ on the polar faces of GaN, the HSE06 barrier for holes from GaN into amorphous Si₃N₄, at its (000-1) face, is 0.51 eV (11% of the latter layer's calculated gap) under the median of 2 laboratories' measurements. At the nitride's K centre (a dangling bond on Si with three N behind it), HSE06 had the neutral's spin on that Si, as measured, at 6 of 6 sites, and the measured negative U at 2 of 6 sites (with no value at 1). The mean of its two levels was 1.22 eV too low (27% of the gap). This is no independent check. "], "members": [{"member": "a dangling bond on Si, backed by three N, at H166, 5.1 Å into the amorphous Si₃N₄ from interface 2, the N face, (000-1), of GaN under Si₃N₄", "HSE06": 3.31, "HISS": 3.85, "TASK": 3.0, "r²SCAN": 2.74}, {"member": "a dangling bond on Si, backed by three N, at H168, 1.0 Å into the amorphous Si₃N₄ from interface 2, the N face, (000-1), of GaN under Si₃N₄", "note": "In HSE06 these two charges are never the lowest together. With the passivant: In HSE06's charge +1 every held start rebonded, so that the defect left the site at which it was made, or spread into the glass. A level to a charge that stayed includes that rearrangement, which needn't be undone when the carrier returns.", "HSE06": 3.33, "HISS": 3.79, "TASK": 3.17, "r²SCAN": 2.83}], "agreement": {"margin": 0.05, "HISS against HSE06": {"on_each_member's_sign": {"agree": 2, "disagree": 0}, "on_each_pair's_order": {"agree": 0, "disagree": 0, "too_close_to_tell": 1}, "mean_difference": 0.5, "mean_absolute_difference_as_percent_of_the_mean_size": 15.1, "mean_absolute_difference_in_changes_between_members_as_percent_of_their_mean_size": null}, "TASK against HSE06": {"on_each_member's_sign": {"agree": 2, "disagree": 0}, "on_each_pair's_order": {"agree": 0, "disagree": 0, "too_close_to_tell": 1}, "mean_difference": -0.235, "mean_absolute_difference_as_percent_of_the_mean_size": 7.1, "mean_absolute_difference_in_changes_between_members_as_percent_of_their_mean_size": null}, "r²SCAN against HSE06": {"on_each_member's_sign": {"agree": 2, "disagree": 0}, "on_each_pair's_order": {"agree": 0, "disagree": 0, "too_close_to_tell": 1}, "mean_difference": -0.535, "mean_absolute_difference_as_percent_of_the_mean_size": 16.1, "mean_absolute_difference_in_changes_between_members_as_percent_of_their_mean_size": null}}}]}